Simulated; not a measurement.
{"formula": "YIrSi2", "space_group": "Immm", "property": "optical response and colour of a metal", "method": {"name": "r²SCAN", "program": "our DFT code", "known_error": "In our tests on 21 metals, its reflectance near 633 nm missed the measured one by 4 percentage points in the median, but by 19 to 28 in copper, TiN and AuAl₂, and in an earlier test by 38 in VN."}, "notes": ["The spectrum is that of independent particles, without local fields or spin–orbit coupling. The free electrons' damping isn't calculated, but taken as 0.1 eV. The transitions between bands are smeared by 0.1 eV, and their lifetimes, which would smooth peaks and dips, are left out.", "A reflectance is a flat surface's at normal incidence, and the colour is that of its mirror reflection in daylight. They and ε are means over polarisations. The film is free-standing and has that mean ε, and the sunlight is AM1.5G. The sphere is far smaller than the wavelength, and a value for a range is a mean over photon energy. The dip is the lowest clear local minimum from 390 to 750 nm, and its place is only rough.", "The lowest plasmon is taken as the first energy at which ε₁ rises through zero with an ε₂ under 2, or under 5 if that zero is sharp. The strongest peak of energy loss can lie far higher. Over 8 eV ε₁ often grazes zero, so the plasmon can be many eV wide, and another zero could have counted. Its energy hasn't been tested against measurement."], "values": {"unscreened_plasma_energy_of_free_electrons_eV": 3.38, "least_unscreened_plasma_energy_over_polarisations_eV": 2.57, "polarisation_of_plasmon_and_onset": "along a", "lowest_plasmon_eV": 18.89, "interband_onset_eV": null, "reflectance_percent": {"450 nm": 37, "550 nm": 44, "633 nm": 42, "650 nm": 42}, "permittivity_at_633_nm": {"ε1": 5.6, "ε2": 14}, "dip_in_reflectance": {"wavelength_nm": 460, "reflectance_percent": 37}, "interband_ε2": {"0.5 eV": 38, "0.75 eV": 26, "1 eV": 22, "1.25 eV": 20, "1.5 eV": 17, "2 eV": 14, "3 eV": 12, "5 eV": 11}, "colour_CIELAB": {"L*": 72, "a*": -2, "b*": 7, "C*": 7}, "sunlight_absorbed_by_an_opaque_piece_percent": 51, "daylight_through_a_10_nm_film_percent": 32, "width_of_hyperbolic_range_eV": 0.0, "absorption_of_a_small_sphere_in_water_um2_per_um3": {"400 to 700 nm": 14, "700 to 1350 nm": 7.2}, "mean_interband_ε2_from_800_to_2500_nm": 23}, "structure": {"cell": {"a": 4.182, "b": 8.602, "c": 15.744}, "sites": [["Y", "4g", 0, 0.2431, 0], ["Y", "4i", 0, 0, 0.2058], ["Ir", "8l", 0, 0.2474, 0.3545], ["Si", "4i", 0, 0, 0.4226], ["Si", "4j", 0.5, 0, 0.0752], ["Si", "8l", 0, 0.3452, 0.201]], "relaxed_in": "r²SCAN", "starting_structure": "a calculated one, made by putting other elements into a structure from the Materials Project or the Crystallography Open Database and relaxing it with the learned potential PET-OMat"}, "ground_state": {"method": "r²SCAN", "program": "our DFT code", "energy_above_hull_meV_per_atom": 18, "magnetic_order": "none"}, "notes_on_the_results": {"notes": ["The free electrons' plasma energy is 3.38 eV (4.5 along a, 2.6 along b and 2.6 along c). The plasmon is given for light polarised along a, where the crystal conducts best. That polarisation's ε₁ first rises through zero at 1.30 eV, but with an ε₂ of 12 that is too damped to count as a plasmon. The lowest zero that is sharp, or has little loss, is the plasmon at 18.89 eV.", "Up to 8 eV, the mean ε₂ of the transitions between bands has a local peak of 14 at 3.7 eV. For light polarised along a, the ε₂ of the transitions between bands is already over 1 at 0.3 eV, the lowest energy that is looked at, so no onset is given. A clear window, in which it stays under 1 just above the plasmon, is looked for only where the plasmon lies under 5 eV.", "At 633 nm, by axis, ε is 4.9 + 11i along a, 7.1 + 11i along b and 4.7 + 18i along c. Depending on the polarisation, it reflects 39% along a, 38% along b and 49% along c, a contrast of 10 points by the unrounded values.", "The absorption of a small sphere of it in water has no strong, clear peak between 0.5 and 5 eV, but rises to 41 μm² per μm³ by 5 eV. The sphere's plasmon needs ε₁ near −3.5 and a small ε₂.", "From 4.88 eV to 6.42 eV, ε₁ is negative for one polarisation and positive for another, and that is the widest of several such stretches. But to count as hyperbolic it has to be larger in size than ε₂ in both, and no such range is 0.05 eV wide. Within that stretch it comes nearest at 5.11 eV, where ε is 2.1 + 10i along a, −2.9 + 14i along b and 0.87 + 8.7i along c.", "The remaining notes are on the crystal's structure and ground state.", "An estimate puts this formula's other structure higher. It rests on a stored DFT result in ABINIT's r²SCAN, shifted by a fit to the scale of our DFT code's r²SCAN. Only the shift depends on a structure that a learned potential relaxed."]}, "run_times": {"this_property": ["Our DFT code, r²SCAN single point with independent-particle optics (16 atoms, 225 k-points, 198 bands, k·p interpolation between the k-points): 57 s on 16 vCPUs (AMD EPYC)."]}}